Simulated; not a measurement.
{"formula": "Ba5Bi3", "space_group": "P6_3/mcm", "property": "magnetic ground state among collinear orders", "method": {"name": "r²SCAN+rVV10", "program": "dft", "known_error": "On insulators without a U in our tests, it told rightly whether a magnet has a net moment or is an antiferromagnet in 124 of 135, missed measured ordered moments by 0.4 μB on average, and gave an order to 9 of 22 that really have none. Its competing phases and elements may have used any of our builds. Put on one zero, their energies agreed within 0.13 meV per atom in nine of ten, but about one magnetic run in fifty ended in another state."}, "notes": ["The moments are spins alone, and a site's is that within a sphere whose radius is about 0.4 of its atom's shortest bond.", "A label such as Ba2 counts that element's sites, in the structure's order.", "The values leave out spin–orbit coupling.", "The ground state's band edges weren't searched for again with spin–orbit coupling, so its gap with that may be too wide. The ground state's two gaps alone don't show whether spin–orbit coupling has inverted the bands.", "Without spin–orbit coupling, the gap in r²SCAN+rVV10 of a compound of Pb, Bi or Po can be far wider than the real one, as it is in PbTe and Bi₂Te₃.", "With spin–orbit coupling a gap in r²SCAN+rVV10 is usually too narrow, unless the bands are inverted, so it needn't be nearer the real one than the gap without."], "caution": "Some of these results are doubtful; see the notes after them.", "values": {"magnetic_order": "antiferromagnetic", "kind_of_order_is_decided_in_this_method": true, "net_moment_μB_per_formula_unit": 0.0, "site_moments_μB": {"Ba2": [0.06, -0.06, 0.0], "Bi": [0.01, -0.01, 0.0]}, "list_of_orders": [{"order": "the ground state's order (spins opposed in 2/3 of the Ba2–Ba2 pairs at 6.69 Å)", "energy_meV_per_magnetic_atom": -11.5}, {"order": "spins opposed in 2/3 of the Ba2–Ba2 pairs at 6.36 Å and 2/3 at 6.69 Å", "energy_meV_per_magnetic_atom": -9.3}, {"order": "an opposed order", "energy_meV_per_magnetic_atom": -4.3}, {"order": "parallel spins", "energy_meV_per_magnetic_atom": 0}]}, "structure": {"cell": {"a": 10.196, "c": 7.844}, "sites": [["Ba", "4d", "1/3", "2/3", 0], ["Ba", "6g", 0.2548, 0, 0.25], ["Bi", "6g", 0.6092, 0, 0.25]], "relaxed_in": "r²SCAN+rVV10", "starting_structure": "a calculated one from the Materials Project"}, "ground_state": {"method": "r²SCAN+rVV10", "program": "dft", "energy_above_hull_meV_per_atom": 0}, "notes_on_the_results": {"notes": ["By their coarse meshes of k-points, the list's energies can be several meV off.", "Spins are parallel out to 4.50 Å, and opposed in 2/3 of the Ba2–Ba2 pairs at 6.69 Å and in all at 7.84 Å. Each spin is spread over several atoms or lies between them. The spin density's absolute value adds up to 0.88 μB per formula unit, and the moments within atomic spheres, without their signs, to 0.10. The state that counts as parallel spins has a net moment of 1.00 μB per formula unit.", "This is the lowest state found from 18 collinear starts. The list's distances and energies, per magnetic atom, are from rougher runs with fewer k-points, on the structure relaxed from parallel spins. With the two compared states relaxed and with the full k-points, this state lies 6.8 meV per magnetic atom below parallel spins. Most of the moment lies outside the spheres of the atoms that count as magnetic, so these energies aren't couplings between those atoms' spins. The list leaves out the starts that lost their opposed spins, or that were compared only on other k-points. On the structure relaxed from parallel spins, this order lies 6.7 meV per magnetic atom below them with the full k-points, and 6.5 below them with a finer mesh. The atoms that count as magnetic here are 3/10 of the Ba."]}}